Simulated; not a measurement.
{"formula": "LiAuGa2Se4", "space_group": "I-4", "property": "refractive index and optical absorption", "method": {"name": "r²SCAN by independent particles, moved to HSE06's gap, without excitons, local fields, phonons or spin–orbit coupling", "program": "dft", "known_error": "In our tests on 54 crystals with direct gaps over 1.2 eV, it missed the refractive index measured below the gap by 3% on average, while Abbe numbers were about a quarter too high, and absorption near the edge was often only half the measured."}, "notes": ["The onsets share the error of HSE06's gap. In our tests on 150 semiconductors to which it gave 1 to 4 eV, HSE06 missed the measured gap by 0.3 eV on average, and was up to about 1 eV too narrow in ionic ones.", "The remaining notes are on the crystal's structure and ground state.", "The gap in r²SCAN is typically 20 to 30% too narrow, by our tests."], "caution": "Some of these results are doubtful; see the notes after them.", "structure": {"cell": {"a": 5.89, "c": 11.004}, "sites": [["Li", "2a", 0, 0, 0], ["Au", "2c", 0, 0.5, 0.25], ["Ga", "2b", 0, 0, 0.5], ["Ga", "2d", 0, 0.5, 0.75], ["Se", "8g", 0.2276, 0.2555, 0.6219]], "relaxed_in": "r²SCAN", "starting_structure": "a calculated one from the Open Quantum Materials Database"}, "values": {"refractive_index_at_long_wavelengths": 2.67, "electronic_permittivity": 7.11, "refractive_index_at_589_nm": 3.01, "refractive_index_at_589_nm_by_polarisation": {"across c": 3.04, "along c": 2.95}, "birefringence_at_long_wavelengths": 0.049, "birefringence_at_589_nm": 0.087, "abbe_number": null, "onset_of_direct_absorption_at_1_per_μm_eV": 1.8, "onset_above_band_gap_eV": 0.08, "onset_of_direct_absorption_at_10_per_μm_eV": 2.82, "direct_absorption_at_589_nm_per_μm": 4.1, "efficiency_of_an_ideal_solar_cell_0.5_μm_thick_by_direct_absorption_percent": 25.8}, "ground_state": {"method": "r²SCAN", "program": "dft", "energy_above_hull_meV_per_atom": 42, "magnetic_order": "none"}, "notes_on_the_results": {"notes": ["Every transition is moved up by 0.53 eV, which makes the least direct gap 1.73 eV, as in HSE06. That is also its band gap.", "The transition across r²SCAN's least direct gap, at Γ, is allowed: its Kane energy 2|p|²/m is 2.18 eV, as a mean over polarisations (0.00 across c and 6.5 along c). Another strong transition lies only 0.07 eV higher, and isn't counted.", "The polarisations' onsets lie close together: their spread, from where one reaches 1 per μm to where all do, is 0.07 eV.", "Up to 9 eV, the mean ε₂, smoothed by 0.1 eV, has peaks of 7.8 at 3.2 eV, 7.7 at 4.4 eV and 8.4 at 7.4 eV.", "Light of 589 nm lies above the direct gap, so the index there is the real part of a complex one, which we haven't tested and which can change fast with the wavelength. The mean index rises by 0.1105 from 656 to 486 nm, for an Abbe number of 18.2, which doesn't count, since the crystal absorbs at or near those wavelengths.", "Sunlight (AM1.5G) offers 21.7 mA/cm² above the band gap of 1.73 eV, of which a film 500 nm thick on a mirror, with no reflection at its front, absorbs 19.7. With only the radiative loss of a perfect absorber with that gap, a film's efficiency would be 25.8%.", "Spin–orbit coupling, which is left out, narrows the least direct gap by 0.09 eV, and may move the onsets by as much."]}, "run_times": {"this_property": ["HSE06 single point with band energies (8 atoms, 75 k-points, bands at 3 k-points): 25 s on 16 vCPUs (Intel Xeon).", "r²SCAN single point with independent-particle optics (8 atoms, 5×5×5 k-mesh, 92 bands, k·p interpolation between the k-points): 55 s on 4 vCPUs (Intel Xeon).", "r²SCAN single point with independent-particle optics (8 atoms, 5×5×5 k-mesh, 1 k-point for the optics, 13 empty bands): 26 s on 4 vCPUs (Intel Xeon).", "Together these used 12 vCPU-minutes."]}}